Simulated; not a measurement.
{"step": "SiH* → H* + Si*", "face": "tetragonal WSi₂(112)", "about": "Part of a network of reactions for the thermal atomic layer deposition of WSi2 on itself. The slab was cut from the crystal at rev-vdW-DF2's lattice (a = 3.226, c = 7.858 Å), and is 8.4 Å thick, with its lowest 57% of atoms held and Si outermost. In rev-vdW-DF2 it had the lowest surface energy of 19 endings of 9 low-index faces that aren't polar, each in its smallest cell, at chemical potentials midway between those of the film's equilibria with its two neighbouring solids. In rev-vdW-DF2's tests of this slab with Cl, CO and an adatom, a finer k-mesh than the energies' moved an energy of adsorption by up to 0.005 eV (0.3%), a wider cell (where the site was the same) by 0.04 eV (2.4%), and more held layers by 0.09 eV (5.5%), where the percentages are of those energies' mean size. Its outer atoms shift off their symmetric places, in patterns that lie within 0.02 eV a cell of one another. The film is taken to be this form of the crystal, though it may grow in another, or be amorphous.", "method": "Plane-wave PAW DFT in our DFT code. rev-vdW-DF2 made the structures and vibrations, from starts that learned potentials proposed, and r²SCAN+rVV10, optB88-vdW and RPBE are single points on those structures. optB88-vdW is close kin to rev-vdW-DF2, so their agreement shows little, and RPBE has no dispersion, so it binds large fragments too weakly. A star marks what is adsorbed. Each fragment is alone in its cell on a clean face, where a film that grows is crowded and rough. Energies are electronic, with no zero-point energy unless they say so. The slab is W24Si60, with its lowest 48 atoms held, in a cell of 1.24 nm² by 25 Å, with a dipole correction. Its k-mesh is 2×2 shifted for structures and 3×3 for energies, which are extrapolated from a Gaussian smearing of 0.2 eV. Each energy had a search for lower electronic states. rev-vdW-DF2's also tested for a magnet, and the other methods have spin only where it found one. Wavenumbers are with the slab held still, so by the reduced mass the stretch of a bond to one of its atoms is too low, by up to about half where that atom is much the lighter. Reactants and products are each at their lowest found, and apart, from runs that aren't among those timed here. Atoms count as bonded within 1.22 times the sum of their covalent radii plus 0.1 Å, and hollows of different stacking aren't told apart.", "search": "The learned potential PET-MAD began 18 scans and 40 guesses with the bonds half made, and refined the lowest, which it also tried at 24 other places. Another learned potential climbed from 32 copies of the lowest tops. DFT tried 4 of the lowest paths, and a lower one may exist. Moves between sites and conformers are taken to be faster than the step. One calculator jumped between all these structures, which is the likely cause of any warning on its trajectory's energy.", "known_errors": ["Against 15 barriers of small molecules on Ru, Rh, Ir and NiAl, derived from measurements (three are those of functionals that match molecular beams, one of them RPBE), the mean absolute error was 0.41 eV (46% of the mean size) in rev-vdW-DF2, 0.50 (55%) in r²SCAN+rVV10, 0.35 (39%) in optB88-vdW and 0.16 (18%) in RPBE. On average rev-vdW-DF2 put the 7 from the gas 0.56 eV (77%) too low, the 5 splittings on the surface 0.29 eV (31%) too low and the 3 recombinations 0.28 eV (22%) too high. In rev-vdW-DF2, 29 differences between them of over 0.2 eV (0.87 on average) were 58% off, and 86% had the right sign. So rev-vdW-DF2 missed our pass mark (0.2 eV and 25%, with differences under 50% off and 85% right in sign). RPBE met it. Trends between faces are barely tested. No measured case had a halogen, a precursor or a large ligand, or was on Mo or a silicide.", "A random 162 steps were searched again on PET-MAD alone, about three times as hard and from another seed. In rev-vdW-DF2 its top was over 0.1 eV lower (about 14% of a typical barrier) in 24, and that much higher in 11. Only 10 of the lower ones were converged saddles that lead to the products, and those were at most 0.5 eV lower.", "As a test of the program alone, VASP made r²SCAN+rVV10 single points on the same structures for 1099 steps of smaller fragments without spin. Its barriers differed from our DFT code's by a mean 0.004 eV (0.6% of their mean size), and by at most 0.03."], "outcome": "The top is a saddle that was converged on DFT's forces, with a negative curvature along its mode. DFT relaxations from its two sides gave the structures before and after it. Those could stop at 0.05 eV/Å, so either may be a shelf and no true minimum.", "top_above_the_reactants_eV": {"rev-vdW-DF2": 0.31, "r²SCAN+rVV10": 0.47, "optB88-vdW": 0.35, "RPBE": 0.28, "range": "0.19 eV, 54% of their mean size (0.16 eV without RPBE)"}, "reaction_energy_eV": {"rev-vdW-DF2": -0.42, "r²SCAN+rVV10": -0.38, "optB88-vdW": -0.35, "RPBE": -0.48, "range": "0.13 eV, 32% of their mean size (0.07 eV without RPBE)", "signs": "agree"}, "rates": {"about": "By transition-state theory, at kT/h over the highest in free energy of the top and the two sides, with no tunnelling, diffusion or count of equivalent paths. Where two fragments meet, a constant is per site, and is to be multiplied by both coverages. The adsorbate's atoms vibrate harmonically on a rigid slab, with imaginary modes and those under 50 cm⁻¹ raised to that, which understates the entropy of what is loosely bound.", "°C": [200, 300, 400], "forward": {"rev-vdW-DF2_zero_point_change_to_the_top_eV": -0.05, "rev-vdW-DF2_prefactor_over_the_top_at_300_°C_per_s": "8.7e+12", "log10_rate_constant_per_s": {"rev-vdW-DF2": [10.1, 10.7, 11.0], "r²SCAN+rVV10": [8.4, 9.3, 9.8], "optB88-vdW": [9.7, 10.3, 10.7], "RPBE": [10.4, 10.9, 11.2], "range": [2.0, 1.6, 1.4], "range_without_RPBE": [1.7, 1.4, 1.2]}}, "backward": {"rev-vdW-DF2_zero_point_change_to_the_top_eV": -0.04, "rev-vdW-DF2_prefactor_over_the_top_at_300_°C_per_s": "4.4e+12", "log10_rate_constant_per_s": {"rev-vdW-DF2": [5.3, 6.6, 7.5], "r²SCAN+rVV10": [4.0, 5.5, 6.6], "optB88-vdW": [5.5, 6.8, 7.7], "RPBE": [4.9, 6.3, 7.3], "range": [1.5, 1.3, 1.1], "range_without_RPBE": [1.5, 1.3, 1.1]}}}, "in_rev-vdW-DF2": {"apart": {"SiH*": "Si to 2 Si and 1 W", "H*": "H to 1 Si", "Si*": "Si to 4 Si and 1 W"}, "along_the_path": {"before": {"eV_against_the_top_on_the_structures_mesh": -0.01, "parting_Si1–H2_Å": 1.75, "bonded": "Si to 3 Si and 1 W; H to 1 Si"}, "top": {"eV_against_the_top_on_the_structures_mesh": 0.0, "parting_Si1–H2_Å": 2.09, "bonded": "Si to 3 Si and 1 W; H to 1 Si"}, "after": {"eV_against_the_top_on_the_structures_mesh": -0.69, "parting_Si1–H2_Å": 3.99, "bonded": "Si to 4 Si and 1 W; H to 1 Si"}}, "at_the_top": {"bonds_to_the_slab_Å": {"Si1–Si(s)": [2.46, 2.51, 2.83], "Si1–W(s)": [2.58], "H2–Si(s)": [1.58]}, "bader_charge_e": -0.38, "bader_charges_e": {"Si1": 0.2, "H2": -0.58}, "work_function_eV": {"clean": 4.63, "with_it": 4.71}, "d_band_centre_of_the_bonded_atoms_when_clean_eV": -0.31, "largest_move_of_a_slab_atom_Å": 0.44, "wavenumbers_cm-1": "100i 162 274 401 585 1618", "structure_Å": "Si1 0.00 0.00 1.18; H2 1.88 0.84 1.54; W(s) 0.66 -0.58 -1.24; Si(s) -0.24 1.87 -0.41; Si(s) -1.09 -2.00 0.13; Si(s) 2.44 0.91 0.06"}}, "run_times": ["a search for a fragment's poses with the learned potential PET-MAD (86 atoms): 137 s on 16 vCPUs (AMD EPYC).", "a search for a step's saddles with the learned potential PET-MAD (86 atoms): 536 s on 16 vCPUs (AMD EPYC).", "rev-vdW-DF2 search for a saddle and its ends in our DFT code, with the learned potential PET-MAD choosing the steps, 2 runs (86 atoms): 262 to 707 s each on 16 vCPUs (AMD EPYC).", "rev-vdW-DF2 relaxation of a slab in our DFT code (84 atoms): 26 s on 16 vCPUs (AMD EPYC).", "rev-vdW-DF2 single point on a slab in our DFT code, with a search for lower electronic states, 3 runs (84 to 86 atoms): 16 to 196 s each on 16 vCPUs (AMD EPYC).", "r²SCAN+rVV10 single point on a slab in our DFT code, with a search for lower electronic states, 2 runs (84 to 86 atoms): 82 to 127 s each on 16 vCPUs (AMD EPYC).", "optB88-vdW single point on a slab in our DFT code, with a search for lower electronic states, 2 runs (84 to 86 atoms): 29 to 37 s each on 16 vCPUs (AMD EPYC).", "RPBE single point on a slab in our DFT code, with a search for lower electronic states, 2 runs (84 to 86 atoms): 19 to 30 s each on 16 vCPUs (AMD EPYC).", "searches for saddles and their ends with a learned potential, and not DFT (86 atoms): 14 s on one shared H100.", "rev-vdW-DF2 force constants of an adsorbate by finite differences in our DFT code (86 atoms): 117 s on 16 vCPUs (AMD EPYC)."]}